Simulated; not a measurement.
{"material": "amorphous Hf₅₀Al₃₉Si₁₁ oxynitride with 13% N", "nominal_atomic_percent": {"Al": 14.47, "Hf": 18.55, "N": 8.18, "O": 54.72, "Si": 4.08}, "how_its_cells_were_made": "The learned potential PET-MAD-S 1.6 cooled 6 melts of about 97 atoms (starting temperature 3900 to 4400 K) at 87 to 97 K/ps, with its pressure corrected to DFT's, to 45% of their starting temperature, and then to 300 K in a few ps. VASP, in r²SCAN+rVV10 without spin, then relaxed each glass's atoms and volume at 0 K. Springs kept the hot anions from pairing. So fast a quench leaves more disorder than a real glass has, and the composition may really crystallise or unmix.", "cell": "Number 3 of 6. One cell's values scatter about the glass's.", "atoms_in_the_cell": {"Al": 14, "Hf": 18, "N": 8, "O": 53, "Si": 4}, "structure": {"method": "A learned potential's quench, last relaxed in r²SCAN+rVV10 by our DFT code.", "cubic_cell_side_angstrom": 10.595, "positions_angstrom": {"Al": [[0.28, 6.14, 8.54], [2.53, 9.85, 3.42], [10.09, 6.7, 1.02], [8.76, 4.54, 10.1], [6.88, 2.89, 8.2], [0.59, 3.42, 8.87], [5.39, 1.62, 0.11], [3.34, 4.91, 4.34], [0.77, 5.08, 2.64], [3.56, 10.08, 9.11], [0.42, 6.24, 5.28], [7.04, 5.97, 8.25], [4.31, 6.0, 1.67], [4.22, 5.97, 6.48]], "Hf": [[8.39, 0.81, 6.37], [2.0, 8.32, 7.65], [7.14, 9.75, 8.87], [4.3, 2.69, 2.45], [8.78, 1.41, 10.46], [7.79, 5.93, 2.81], [10.35, 9.83, 8.66], [10.54, 9.63, 4.64], [5.35, 7.94, 3.75], [6.64, 3.15, 5.01], [4.72, 7.35, 9.11], [7.32, 0.31, 3.04], [1.89, 0.96, 0.43], [2.13, 8.05, 0.96], [3.17, 4.13, 9.97], [5.01, 10.49, 5.92], [8.04, 8.05, 5.9], [1.61, 0.93, 6.42]], "N": [[0.69, 9.67, 6.77], [8.56, 8.98, 7.65], [8.12, 3.03, 6.69], [2.96, 8.31, 9.71], [7.89, 3.96, 3.62], [3.27, 4.47, 6.15], [6.64, 1.18, 4.78], [6.83, 1.64, 9.62]], "O": [[5.39, 5.76, 7.79], [8.39, 7.51, 1.38], [8.08, 5.91, 6.84], [6.8, 7.45, 9.16], [7.34, 4.44, 9.08], [10.15, 1.02, 5.54], [3.62, 1.69, 6.15], [6.47, 0.28, 7.27], [9.89, 7.67, 5.13], [10.52, 3.53, 2.41], [10.54, 0.47, 0.02], [4.12, 9.66, 4.18], [10.58, 8.45, 0.87], [4.66, 3.22, 0.53], [9.87, 6.05, 2.69], [4.81, 3.55, 4.19], [3.87, 0.78, 10.26], [4.17, 5.89, 10.51], [8.51, 1.84, 1.9], [8.28, 4.4, 1.18], [9.71, 3.08, 9.91], [7.18, 6.97, 4.34], [9.96, 4.84, 5.39], [5.21, 9.36, 9.12], [0.98, 2.31, 7.61], [5.89, 6.26, 2.27], [5.96, 8.69, 5.7], [1.27, 6.13, 1.22], [5.76, 1.29, 1.88], [1.67, 0.36, 4.45], [3.42, 4.67, 2.45], [9.99, 4.63, 7.97], [0.4, 7.91, 8.91], [2.33, 9.93, 1.63], [8.38, 9.84, 4.96], [8.25, 9.86, 0.13], [1.61, 5.53, 4.12], [1.68, 2.84, 10.32], [1.77, 10.49, 9.08], [1.07, 6.63, 6.89], [6.45, 9.24, 2.7], [2.66, 1.81, 2.16], [3.74, 7.41, 7.3], [3.43, 10.03, 7.23], [1.33, 8.58, 3.64], [9.71, 5.99, 10.04], [4.35, 6.38, 4.74], [1.57, 5.01, 9.08], [3.75, 3.11, 8.48], [8.97, 0.76, 8.43], [5.63, 3.14, 6.91], [3.71, 7.59, 2.16], [9.21, 9.91, 2.62]], "Si": [[8.91, 3.38, 2.39], [9.05, 4.48, 6.63], [3.96, 3.15, 6.86], [9.07, 8.99, 1.3]]}}, "density": {"method": "The volume that VASP's r²SCAN+rVV10 gave after the learned potential's quench.", "known_error": "It was 4% from the measured density (root mean square) in 45 oxide glasses and dense films.", "g_per_cm3": 6.51}, "thermal_conductivity": {"method": "Calculated by the harmonic theory of Allen and Feldman, in r²SCAN+rVV10 without spin, by our plane-wave PAW DFT code. That relaxed the cell's atoms again at its volume, to 0.003 eV/Å, and found its force constants by perturbation theory, at 500 eV and Γ. They were interpolated to 4×4×4 wavevectors, with the long-ranged forces of the Born charges. A mode's diffusivity sums its couplings to the others by the heat flux, and we gave that sum's delta function a Gaussian's standard deviation of 1.4 meV, which is four spacings of the lower half of the modes. The modes have Bose–Einstein statistics, and the structure is frozen at every temperature. Anharmonicity, the long free paths of sound waves, any electrons' heat and a film's interfaces are left out.", "known_error": "It usually reads low, and it failed its check on films. For about 55 bulk oxide glasses at room temperature, it gave a median 0.8 of the measured value, and 0.65 to 1.1 for eight in ten. About a quarter of those were measured as diffusivities, which we multiplied by our own heat capacities. For 19 oxide and nitride films the median was 0.8 too, but that range was 0.5 to 1.6, and it predicted the changes between one laboratory's films no better than assuming none. In–Zn and In–Ga–Zn oxides read 0.45 to 0.75, and no oxide of Hf or Zr could be checked. Other temperatures are nearly unchecked, and the cold values can be much lower still, as Si₃N₄'s was at 100 K.", "at_300_k_w_per_m_k": 0.769, "along_x_y_and_z_at_300_k_w_per_m_k": [0.822, 0.746, 0.74], "by_temperature_w_per_m_k": {"100 K": 0.346, "150 K": 0.496, "200 K": 0.614, "250 K": 0.703, "300 K": 0.769, "400 K": 0.857, "500 K": 0.908, "600 K": 0.939}}, "dielectric_response": {"method": "Perturbation theory in r²SCAN+rVV10 by our DFT code, on a shifted 2×2×2 mesh, with the ions' part from the harmonic modes at Γ. One soft mode can dominate that part in a cell.", "known_error": "These weren't themselves checked against measurements. In 356 oxide cells both constants were a median 2% above those of a method in VASP, whose static constant erred by about 25% against measured oxides. That one was 1.6 to 1.8 times too high for five of nine films with much La or Zr, and only 0.4 to 0.6 of the four highest measured constants, those of Nb₂O₅, SrTa₂O₆, LaLuO₃ and a bismuth borate.", "electronic_dielectric_constant": 3.79, "static_dielectric_constant": 13.7, "mean_born_charges_e": {"Al": 2.9, "Hf": 4.6, "N": -2.62, "O": -2.19, "Si": 3.48}}, "run_times": ["r²SCAN+rVV10 relaxation, perturbation theory with a field and Allen–Feldman sums in our DFT code (97 atoms): 583 s on 16 vCPUs (AMD EPYC)."]}